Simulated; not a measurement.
{"formula": "AgSbO3", "space_group": "R-3", "property": "surface energy and band edges", "of": {"face": "(0 0 0 1)", "termination": "Ag, with 3 O at 1.22 Å beneath it as cut"}, "method": {"name": "r²SCAN on a slab, with HSE06 for the band edges that are marked so", "program": "dft", "known_error": "In our tests on ten faces, ionisation energies were on average 0.4 eV off in HSE06 and 0.8 in r²SCAN, and up to 1.1 and 1.7 too low (MgO), and seven faces' affinities 0.3 and 0.4 eV off on average, and up to 0.9 and 1.2; the surface energy is untested."}, "notes": ["The cut breaks 24.3 Ag–O (2.69 Å) bonds per nm², for the two new faces together.", "The slab is bare and stoichiometric. A learned potential (PET-OMat) chose its cut and starting positions, from which r²SCAN relaxed it, with its middle held. A reconstruction may have been missed.", "The values leave out spin–orbit coupling.", "The remaining notes are on the crystal's structure and ground state.", "A real form can lie above another if it is made at high pressure or temperature. DFT can also misrank two forms, as r²SCAN puts rutile above anatase, and hcp Co above bcc.", "r²SCAN puts Cu's and Ag's filled d levels too high, so such a compound's gap is typically 0.8 to 1.5 eV too narrow, and can close."], "caution": "Some of these results are doubtful; see the notes after them.", "values": {"surface_energy_J_per_m2": 0.31, "ionisation_energy_eV": 5.52, "electron_affinity_eV": 4.85, "ionisation_energy_hse06_eV": 6.35, "electron_affinity_hse06_eV": 4.53, "gap_at_face_eV": 0.67, "tensile_surface_stress_averaged_over_directions_N_per_m": -1.5, "outer_atoms_move_out_from_slab_middle_A": {"Ag": -0.28}}, "structure": {"cell": {"a": 5.341, "c": 16.773}, "sites": [["Ag", "6c", 0, 0, 0.1392], ["Sb", "6c", 0, 0, 0.3371], ["O", "18f", 0.0068, 0.3883, 0.9333]], "relaxed_in": "r²SCAN", "starting_structure": "a calculated one from the Materials Project", "slab": {"atoms": 40, "thickness_A": 22.4, "surface_cell": {"a": 5.34, "b": 5.34, "gamma": 120.0}}}, "ground_state": {"method": "r²SCAN", "program": "dft", "energy_above_hull_meV_per_atom": 19, "magnetic_order": "none"}, "notes_on_the_results": {"notes": ["Relaxing moves O atoms by up to 1.3 Å, so the values are of a face that has rearranged, and may no longer end as it was cut.", "The remaining notes are on the crystal's structure and ground state.", "The crystal lies 19 meV per atom above another structure of this formula, a measured one (COD 4336321) in space group Fd-3m."]}, "run_times": {"this_property": ["The learned potential PET-OMat, first guess at the structure, which DFT may not use (10 atoms): 11 s on 4 vCPUs (AMD EPYC).", "The learned potential PET-OMat, screening and relaxations of candidate slabs (at most 128 atoms, 13 faces): 5.7 min on 16 vCPUs (Intel Xeon).", "r²SCAN relaxation in a fixed cell (30 atoms, 25 k-points, cell with vacuum, 6 steps): 1.8 min on 4 vCPUs (Intel Xeon Platinum 8488C).", "r²SCAN single point, 2 runs: 13 s (10 atoms, 252 k-points) and 2.7 min (30 atoms, 36 k-points, cell with vacuum) on 4 vCPUs (Intel Xeon).", "r²SCAN relaxation in a fixed cell (40 atoms, 25 k-points, cell with vacuum, 12 steps): 1.7 min on 16 vCPUs (AMD EPYC).", "r²SCAN single point (40 atoms, 36 k-points, cell with vacuum): 40 s on 16 vCPUs (AMD EPYC).", "r²SCAN single point (30 atoms, 9 k-points, cell with vacuum): 30 s on 4 vCPUs (AMD EPYC).", "r²SCAN single point with band energies (40 atoms, 36 k-points, bands at 38 k-points, cell with vacuum): 67 s on 16 vCPUs (AMD EPYC).", "r²SCAN single point with band energies, 2 runs (10 atoms, bands at 1 k-point): 10 s (100 k-points) and 14 s (196 k-points) on 4 vCPUs (Intel Xeon).", "HSE06 single point with band energies (10 atoms, 100 k-points, bands at 1 k-point): 19 s on 16 vCPUs (AMD EPYC).", "HSE06 single point (30 atoms, 9 k-points, cell with vacuum): 41 s on 16 vCPUs (AMD EPYC).", "Together these used 3.1 vCPU-hours."]}}